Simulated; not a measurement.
{"series": "Adsorption of NH3 on layered materials, beyond DFT", "what_changes": "the material", "about": "These values are gathered from the members' own records, and the series may have further members that aren't given here. A pair of members is compared in the methods that have both. The methods disagree on it if two put it in opposite orders, each by more than any stated margin, and it's otherwise too close to tell if one is within that margin. Signs are counted likewise. A percentage is null where the mean size is within the margin. Agreement between methods doesn't show that they're right.", "quantities": [{"quantity": "adsorption energy, in eV", "methods_and_checks": ["Plane-wave PAW DFT, with one adsorbate in a periodic slab's cell. A learned potential proposed the poses, r²SCAN+rVV10 relaxed the best, and the other functionals took its lowest structure, which they relaxed again on metals and left as it was elsewhere, so another form may be lower in them. Each value is for the lowest structure found in which the adsorbate stays whole, counted from the clean slab and the free adsorbate, and is negative for binding. A member that reacted in every start, or in effect in its lowest structure, is missing. Reactions weren't searched for and no barrier was calculated, so a member with no remark on a lower product may be only metastable too. Members can also differ in their cell, as each one's coverage shows, and unlike surfaces in their slab's thickness and in how fully they're ended. The methods beyond DFT are single points on r²SCAN+rVV10's structures. The RPA takes the whole slab and PBEsol's orbitals, and rSE adds renormalised single excitations. A CCSD(T)-corrected value is RPA+rSE's on the slab, or failing that r²SCAN+rVV10's, plus CCSD(T)'s difference from it on a capped cluster."], "members": [{"member": "a free sheet of graphene", "note": "0.8 per nm²; no bond to the surface; in RPA its class passed our check against measurements", "RPA": -0.11, "r²SCAN+rVV10": -0.14, "rev-vdW-DF2": -0.13, "RPBE-D3": -0.14}, {"member": "graphite(0001)", "note": "0.8 per nm²; no bond to the surface; in RPA its class passed our check against measurements", "RPA": -0.09, "r²SCAN+rVV10": -0.15, "rev-vdW-DF2": -0.13, "RPBE-D3": -0.15}, {"member": "a free monolayer of h-BN", "note": "0.7 per nm²; no bond to the surface; in r²SCAN+rVV10 its class is unchecked against measurements; in CCSD(T) its class is unchecked against measurements", "CCSD(T)-corrected": -0.12, "RPA+rSE": -0.13, "RPA": -0.1, "r²SCAN+rVV10": -0.15, "rev-vdW-DF2": -0.13, "RPBE-D3": -0.13, "HSE06-D3": -0.13, "ωB97M-V": -0.15}, {"member": "a free monolayer of MoS₂", "note": "0.7 per nm²; no bond to the surface; in r²SCAN+rVV10 its class is unchecked against measurements; in RPA+rSE its class is unchecked against measurements; a value beyond DFT has a doubt", "RPA+rSE": -0.18, "RPA": -0.09, "r²SCAN+rVV10": -0.17, "rev-vdW-DF2": -0.17, "RPBE-D3": -0.15, "HSE06-D3": -0.19, "ωB97M-V": -0.18}, {"member": "a free monolayer of WS₂", "note": "0.7 per nm²; no bond to the surface; in r²SCAN+rVV10 its class is unchecked against measurements; in RPA+rSE its class is unchecked against measurements", "RPA+rSE": -0.17, "RPA": -0.1, "r²SCAN+rVV10": -0.16, "rev-vdW-DF2": -0.16, "RPBE-D3": -0.15, "HSE06-D3": -0.19, "ωB97M-V": -0.17}, {"member": "a free monolayer of WSe₂", "note": "0.7 per nm²; no bond to the surface; in r²SCAN+rVV10 its class is unchecked against measurements; in RPA+rSE its class is unchecked against measurements", "RPA+rSE": -0.16, "RPA": -0.1, "r²SCAN+rVV10": -0.16, "rev-vdW-DF2": -0.15, "RPBE-D3": -0.15, "HSE06-D3": -0.2, "ωB97M-V": -0.18}], "agreement": {"margin": 0.05, "all methods": {"on_each_member's_sign": {"agree": 6, "disagree": 0}, "on_each_pair's_order": {"agree": 0, "disagree": 0, "too_close_to_tell": 15}}, "r²SCAN+rVV10 against RPA": {"on_each_member's_sign": {"agree": 6, "disagree": 0}, "on_each_pair's_order": {"agree": 0, "disagree": 0, "too_close_to_tell": 15}, "mean_difference": -0.0567, "mean_absolute_difference_as_percent_of_the_mean_size": 57.6, "mean_absolute_difference_in_changes_between_members_as_percent_of_their_mean_size": null}, "rev-vdW-DF2 against RPA": {"on_each_member's_sign": {"agree": 6, "disagree": 0}, "on_each_pair's_order": {"agree": 0, "disagree": 0, "too_close_to_tell": 15}, "mean_difference": -0.0467, "mean_absolute_difference_as_percent_of_the_mean_size": 47.5, "mean_absolute_difference_in_changes_between_members_as_percent_of_their_mean_size": null}, "RPBE-D3 against RPA": {"on_each_member's_sign": {"agree": 6, "disagree": 0}, "on_each_pair's_order": {"agree": 0, "disagree": 0, "too_close_to_tell": 15}, "mean_difference": -0.0467, "mean_absolute_difference_as_percent_of_the_mean_size": 47.5, "mean_absolute_difference_in_changes_between_members_as_percent_of_their_mean_size": null}, "RPA+rSE against RPA": {"on_each_member's_sign": {"agree": 4, "disagree": 0}, "on_each_pair's_order": {"agree": 0, "disagree": 0, "too_close_to_tell": 6}, "mean_difference": -0.0625, "mean_absolute_difference_as_percent_of_the_mean_size": 64.1, "mean_absolute_difference_in_changes_between_members_as_percent_of_their_mean_size": null}, "HSE06-D3 against RPA": {"on_each_member's_sign": {"agree": 4, "disagree": 0}, "on_each_pair's_order": {"agree": 0, "disagree": 0, "too_close_to_tell": 6}, "mean_difference": -0.08, "mean_absolute_difference_as_percent_of_the_mean_size": 82.1, "mean_absolute_difference_in_changes_between_members_as_percent_of_their_mean_size": null}, "ωB97M-V against RPA": {"on_each_member's_sign": {"agree": 4, "disagree": 0}, "on_each_pair's_order": {"agree": 0, "disagree": 0, "too_close_to_tell": 6}, "mean_difference": -0.0725, "mean_absolute_difference_as_percent_of_the_mean_size": 74.4, "mean_absolute_difference_in_changes_between_members_as_percent_of_their_mean_size": null}}}]}